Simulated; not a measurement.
{"formula": "YZr2In", "space_group": "P4/mmm", "property": "magnetic ground state among collinear orders", "method": {"name": "r²SCAN", "program": "dft", "known_error": "On metals with no moment on V to Ni or in an f shell in our tests, it told rightly whether a magnet has a net moment or is an antiferromagnet in 4 of 7, gave moments to 7 of 18 that have no magnetic order, and made weak magnets' moments several times too large. Its competing phases and elements may have used any of our builds. Put on one zero, their energies agreed within 0.13 meV per atom in nine of ten, but about one magnetic run in fifty ended in another state."}, "notes": ["The moments are spins alone, and a site's is that within a sphere whose radius is about 0.4 of its atom's shortest bond."], "caution": "Some of these results are doubtful; see the notes after them.", "structure": {"cell": {"a": 4.571, "c": 4.634}, "sites": [["Y", "1a", 0, 0, 0], ["Zr", "2e", 0, 0.5, 0.5], ["In", "1c", 0.5, 0.5, 0]], "relaxed_in": "r²SCAN", "starting_structure": "a calculated one from the Open Quantum Materials Database"}, "values": {"magnetic_order": "antiferromagnetic", "kind_of_order_is_decided_in_this_method": true, "net_moment_μB_per_formula_unit": 0.0, "site_moments_μB": {"Zr": [0.46, -0.46]}, "list_of_orders": [{"order": "the ground state's order (spins opposed in all of the Zr–Zr pairs at 3.23 Å)", "energy_meV_per_magnetic_atom": -5.1}, {"order": "spins opposed in half of the Zr–Zr pairs at 3.23 Å (0.2 μB on Zr)", "energy_meV_per_magnetic_atom": -2.3}, {"order": "no moments", "energy_meV_per_magnetic_atom": 0}]}, "ground_state": {"method": "r²SCAN", "program": "dft", "energy_above_hull_meV_per_atom": 127}, "notes_on_the_results": {"notes": ["By their coarse meshes of k-points, the list's energies can be several meV off.", "Spins are opposed in all of the Zr–Zr pairs at 3.23 Å and in none at 4.57 Å. DFT often gives a metal weak moments that the real one lacks, so this one's may not be real.", "This is the lowest state found from nine collinear starts. The list's distances and energies, per Zr, are from rougher runs with fewer k-points, on the structure relaxed from parallel spins. With the two compared states relaxed and with the full k-points, this state lies 7.2 meV per Zr below the state without moments."]}}